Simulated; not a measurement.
{"title": "Al in place of Si, by its depth in H-covered 4H-SiC(0001)", "sort": "surface segregation", "process": "epitaxy on 4H-SiC from the vapour, or its doping, pretreatment or contamination", "equation": "Al (deep) + Si (shallow) → Al (shallow) + Si (deep)", "surface": "H-covered 4H-SiC(0001): the face that ends in Si. Each dangling bond bears H.", "series": [{"series": "surface segregation, as the dopant changes (its sublattice: Si sites; crystal: 4H-SiC; face: (0001); cover: H)", "what_changes": "the dopant", "here": "Al"}, {"series": "surface segregation, as the face changes (dopant: Al; its sublattice: Si sites; crystal: 4H-SiC; cover: H)", "what_changes": "the face", "here": "(0001)"}], "method": {"slab": "The slab has 10 atomic layers, and was built at the bulk's r²SCAN+rVV10 lattice constants. Its lowest two layers are held, as is the underside's ending of H. The top's reconstruction and cover were chosen, and weren't tested against others. The dopant was relaxed from the lattice's sites. No other form, such as an interstitial, was searched for. For this record DFT relaxed all but the 36 held atoms of the slab's 144 (AlSi₅₉C₆₀H₂₄), in a periodic cell of 10.65 by 10.65 Å at 120° (0.98 nm²) that is 25 Å high.", "dft": "Plane-wave PAW DFT in our DFT code, with a cutoff of 510 eV (around which the plane waves fade out), a 2×2 mesh of k-points shifted from Γ by 0.5 and 0.5 of a step, Gaussian smearing of 0.02 eV and a dipole correction. Each gas is one molecule in a box, at the same cutoff. Structures were converged on r²SCAN+rVV10's own forces, to 0.03 eV/Å unless a doubt says otherwise, by our optimiser, in which a learned potential only chooses the next point. Each energy is then a single point with a search for lower electronic states, magnetic ones included. The values in HSE06-D3(BJ), rev-vdW-DF2, RPBE and ωB97M-V are such single points on r²SCAN+rVV10's structures, and not those methods' own minima or saddles. RPBE has no dispersion term, so can put a state that dispersion binds, as it does a large adsorbed molecule, far too high.", "search": "Each slab was relaxed by DFT from the built lattice, with no search for rebuilt forms, so a lower form may exist."}, "known_errors": ["This sort of step missed our check against measurements. Against 6 measured segregation enthalpies on Si(001) and Ge(001), r²SCAN+rVV10 was off by 0.29 eV on average (53% of their mean size), and too low in 4. On the same structures the error was 0.30 eV (53%) in HSE06-D3(BJ), 0.26 eV (47%) in rev-vdW-DF2, 0.28 eV (51%) in RPBE. Of 9 differences over 0.3 eV between those cases, r²SCAN+rVV10 had the right sign in 8, and was off by 0.39 eV (72%) on average. The references are all one laboratory's, from growth that may not have reached equilibrium, and no compound was checked.", "On our structures, mostly of non-metals, VASP's single points repeated 133 of r²SCAN+rVV10's barriers to 0.008 eV on average (1% of their mean size), and 159 reaction energies to 0.012 eV (1%). A finer k-mesh moved such values by under 0.01 eV on average (under 1%), and by 0.17 eV at most.", "Segregation energies can depend more on the k-mesh than that average, where the dopant gives a carrier. A dopant can also give its carrier to the surface's own states, and its energy then needn't have levelled off by the deep reference's layer.", "Energies are electronic ones, extrapolated to no smearing, with no zero-point, thermal or entropy terms and no spin–orbit coupling. They hold for this slab and coverage, and the slab's size wasn't varied for this case."], "values": [{"quantity": "segregation energy to the top atomic layer", "definition": "The neutral slab's energy with the Al atom there, less that with it in the fifth atomic layer, so it's negative where the shallower site is favoured. There is one Al atom to 98 Å² of the face, so neither state is the dilute bulk's. The polytype's hexagonal and cubic sites alternate with depth, so a value may include their difference. In a covered site the Al atom starts bonded to that site's H.", "eV": {"r²SCAN+rVV10": 0.4, "HSE06-D3(BJ)": 0.4, "rev-vdW-DF2": 0.35, "RPBE": 0.38}, "agreement": "The slab's 3 methods with dispersion agree on the sign, and span 0.05 eV, or 13% of r²SCAN+rVV10's value. RPBE, without dispersion, has the same sign as r²SCAN+rVV10."}, {"quantity": "segregation energy to the third atomic layer", "definition": "As for the value before, at this site.", "eV": {"r²SCAN+rVV10": 0.02, "HSE06-D3(BJ)": 0.02, "rev-vdW-DF2": 0.02, "RPBE": 0.01}, "agreement": "The slab's 3 methods with dispersion agree on the sign, and span 0.00 eV."}, {"quantity": "segregation energy to the top atomic layer, with that site's H gone to the gas as ½ H₂", "definition": "The energy of the slab with a bare Al atom in its top layer and of half a H₂ molecule, less that of the wholly covered slab with the Al atom in the fifth atomic layer.", "eV": {"r²SCAN+rVV10": -0.62, "HSE06-D3(BJ)": -1.12, "rev-vdW-DF2": -0.51, "RPBE": -0.58}, "agreement": "The slab's 3 methods with dispersion agree on the sign, and span 0.61 eV, or 98% of r²SCAN+rVV10's value. RPBE, without dispersion, has the same sign as r²SCAN+rVV10."}], "notes": ["In HSE06-D3(BJ) the total moment of 3 of the states doesn't fit the number of electrons, since levels are partly filled over the k-points. A state with a gap may lie lower in that method."], "states": {"about": "All of these are r²SCAN+rVV10's, unless a key names another method. An atom's number is its place in the cell, and a bonded neighbour is any atom within about 1.3 times the sum of the covalent radii, which at a saddle can be a mere contact. A slab's gap and edges are those of the whole thin slab at its k-points, surface states and underside included, so they aren't the material's own. Those points omit Γ, so they can overstate even the slab's gap, and serve only to compare states. Where a molecule has no bound empty level, its LUMO is a state of its box. The dipole is the whole cell's, and is positive where its positive end is on top.", "each": [{"state": "Al in the top atomic layer", "formula": "AlSi₅₉C₆₀H₂₄", "forms_relaxed_by_dft": 1, "bonded_neighbours_Å": {"Al5": "H143 1.59, C18 2.00, C19 2.00, C15 2.04"}, "bader_charges_e": {"Al5": 2.36}, "gap_eV": {"r²SCAN+rVV10": 0.0, "HSE06-D3(BJ)": 0.0}, "dipole_e_Å": -1.28, "positions_Å": "Al5 1.78 3.09 17.95; C15 0.85 1.47 17.14; C18 3.61 3.07 17.15; C19 0.85 4.66 17.15; H143 1.77 3.06 19.55"}, {"state": "Al in the third atomic layer", "formula": "AlSi₅₉C₆₀H₂₄", "forms_relaxed_by_dft": 1, "bonded_neighbours_Å": {"Al27": "C41 1.98, C39 1.98, C15 2.00, C37 2.00"}, "bader_charges_e": {"Al27": 2.4}, "gap_eV": {"r²SCAN+rVV10": 0.0, "HSE06-D3(BJ)": 0.0}, "dipole_e_Å": -1.17, "positions_Å": "C15 0.89 1.54 17.32; Al27 0.90 1.55 15.32; C37 -0.04 -0.07 14.61; C39 2.74 1.54 14.62; C41 -0.04 3.14 14.61"}, {"state": "Al in the fifth atomic layer", "formula": "AlSi₅₉C₆₀H₂₄", "forms_relaxed_by_dft": 1, "bonded_neighbours_Å": {"Al51": "C39 1.97, C63 1.97, C61 1.97, C66 1.99"}, "bader_charges_e": {"Al51": 2.4}, "gap_eV": {"r²SCAN+rVV10": 0.0, "HSE06-D3(BJ)": 0.0}, "dipole_e_Å": -1.11, "positions_Å": "C39 2.66 1.54 14.74; Al51 2.66 1.53 12.76; C61 3.59 -0.07 12.08; C63 0.81 1.54 12.08; C66 3.59 3.15 12.08"}, {"state": "Al in the top atomic layer, without that site's H", "formula": "AlSi₅₉C₆₀H₂₃", "forms_relaxed_by_dft": 1, "bonded_neighbours_Å": {"Al5": "C19 1.91, C15 1.91, C18 1.91, Si31 2.90, Si27 2.90, Si30 2.90"}, "bader_charges_e": {"Al5": 2.34}, "gap_eV": {"r²SCAN+rVV10": 2.86, "HSE06-D3(BJ)": 3.46}, "band_edges_from_the_vacuum_eV": {"r²SCAN+rVV10": {"highest_filled": -6.03, "lowest_empty": -3.18}, "HSE06-D3(BJ)": {"highest_filled": -6.39, "lowest_empty": -2.93}}, "dipole_e_Å": -0.98, "positions_Å": "Al5 1.78 3.07 17.54; C15 0.84 1.46 17.15; C18 3.64 3.07 17.15; C19 0.84 4.69 17.15; Si27 0.88 1.52 15.26; Si30 3.57 3.07 15.26; Si31 0.88 4.63 15.26"}, {"state": "H₂ in the gas", "formula": "H₂", "bonded_neighbours_Å": {"H1": "H2 0.74"}, "bader_charges_e": {"H1": 0.0}, "homo_lumo_gap_eV": {"r²SCAN+rVV10": 10.91, "HSE06-D3(BJ)": 11.48}}]}, "run_times": ["r²SCAN+rVV10 relaxation in our DFT code, with the learned potential PET-MAD choosing the steps, 4 runs (143 to 144 atoms): 39 to 293 s each on 16 vCPUs (AMD EPYC).", "r²SCAN+rVV10 single point in our DFT code, with a search for lower electronic states, 4 runs (143 to 144 atoms): 80 to 134 s each on 16 vCPUs (AMD EPYC).", "r²SCAN+rVV10 relaxation of a molecule in our DFT code, with the learned potential PET-MAD choosing the steps (2 atoms): 15 s on 8 vCPUs (AMD EPYC).", "r²SCAN+rVV10 single point of a molecule in our DFT code, with a search for lower electronic states (2 atoms): 18 s on 8 vCPUs (AMD EPYC).", "rev-vdW-DF2 single point in our DFT code, with a search for lower electronic states, 4 runs (143 to 144 atoms): 40 to 70 s each on 16 vCPUs (AMD EPYC).", "RPBE single point in our DFT code, with a search for lower electronic states, 4 runs (143 to 144 atoms): 32 to 50 s each on 16 vCPUs (AMD EPYC).", "HSE06-D3(BJ) single point in our DFT code, with a search for lower electronic states, 4 runs (143 to 144 atoms): 14 to 19 s each on one H200.", "ωB97M-V single point in our DFT code, with a search for lower electronic states (143 atoms): 33 s on one H200.", "rev-vdW-DF2 single point of a molecule in our DFT code, with a search for lower electronic states (2 atoms): 9 s on 8 vCPUs (AMD EPYC).", "RPBE single point of a molecule in our DFT code, with a search for lower electronic states (2 atoms): 6 s on 8 vCPUs (AMD EPYC).", "HSE06-D3(BJ) single point of a molecule in our DFT code, with a search for lower electronic states (2 atoms): 9 s on 8 vCPUs (AMD EPYC).", "ωB97M-V single point of a molecule in our DFT code, with a search for lower electronic states (2 atoms): 22 s on 8 vCPUs (AMD EPYC)."]}